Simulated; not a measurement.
{"material": "amorphous Hf₇₀Y₃₀ oxide", "nominal_atomic_percent": {"Hf": 24.56, "O": 64.91, "Y": 10.53}, "how_its_cells_were_made": "The learned potential PET-MAD-S 1.6 cooled 6 melts of about 98 atoms (starting temperature 4300 to 4500 K) at 95 to 290 K/ps, with its pressure corrected to DFT's, to 45% of their starting temperature, and then to 300 K in a few ps. VASP, in r²SCAN+rVV10 without spin, then relaxed each glass's atoms and volume at 0 K. Springs kept the hot anions from pairing. So fast a quench leaves more disorder than a real glass has, and the composition may really crystallise or unmix.", "cell": "Number 5 of 6. One cell's values scatter about the glass's.", "atoms_in_the_cell": {"Hf": 24, "O": 66, "Y": 12}, "structure": {"method": "A learned potential's quench, last relaxed in r²SCAN+rVV10 by our DFT code.", "cubic_cell_side_angstrom": 11.022, "positions_angstrom": {"Hf": [[8.17, 2.66, 9.64], [2.55, 9.14, 9.15], [6.08, 5.13, 5.93], [8.02, 8.2, 4.87], [2.36, 7.5, 6.47], [8.5, 8.19, 0.91], [10.7, 5.26, 10.75], [10.5, 7.97, 9.12], [1.39, 7.72, 1.14], [2.75, 4.02, 6.93], [8.04, 2.35, 1.62], [5.75, 10.7, 3.13], [5.99, 10.85, 10.38], [5.74, 2.33, 7.32], [3.18, 1.22, 8.87], [2.95, 0.33, 1.01], [7.31, 7.86, 8.45], [0.4, 2.33, 5.08], [2.71, 3.93, 0.08], [1.76, 5.12, 3.57], [4.64, 6.98, 3.75], [0.12, 2.65, 1.68], [6.28, 5.43, 0.47], [10.99, 7.74, 4.31]], "O": [[7.05, 1.03, 6.56], [9.55, 4.07, 9.34], [3.21, 10.55, 7.73], [4.85, 8.87, 3.0], [4.45, 4.78, 10.66], [3.19, 7.69, 10.45], [9.44, 6.57, 5.03], [9.65, 1.64, 2.83], [7.24, 3.67, 0.24], [2.75, 6.82, 2.83], [9.07, 7.95, 2.96], [2.72, 9.35, 1.51], [1.24, 0.75, 9.25], [1.35, 8.8, 5.3], [0.49, 3.49, 6.79], [5.1, 10.83, 1.16], [0.99, 0.83, 1.28], [2.45, 3.28, 8.84], [7.36, 1.11, 10.87], [6.86, 1.35, 2.91], [5.7, 3.06, 5.32], [6.23, 6.49, 7.42], [5.25, 6.4, 1.88], [6.79, 9.15, 0.5], [0.28, 6.29, 2.79], [9.39, 1.38, 8.63], [7.77, 3.77, 3.03], [9.09, 7.31, 7.56], [3.88, 8.27, 5.28], [7.26, 9.04, 6.56], [1.15, 6.19, 5.3], [10.99, 6.01, 8.87], [3.83, 8.08, 7.88], [3.63, 2.02, 6.91], [0.87, 9.08, 10.43], [1.15, 8.32, 7.9], [4.16, 5.47, 4.98], [9.44, 9.98, 1.04], [9.73, 1.39, 5.57], [6.56, 6.7, 4.57], [9.67, 1.97, 0.27], [7.47, 9.84, 3.75], [3.34, 2.0, 10.93], [9.69, 9.79, 8.71], [10.5, 7.24, 0.36], [2.17, 3.68, 2.05], [5.28, 1.2, 8.94], [6.22, 9.54, 8.84], [7.01, 3.42, 8.29], [9.73, 9.34, 5.15], [4.74, 4.34, 7.4], [0.58, 9.0, 2.79], [9.89, 4.28, 1.33], [7.92, 6.25, 1.26], [2.31, 3.56, 4.96], [3.69, 10.53, 10.22], [3.62, 0.68, 2.85], [2.53, 5.82, 7.63], [0.05, 3.7, 3.66], [8.02, 4.41, 5.88], [6.13, 6.82, 10.08], [4.8, 10.95, 4.93], [8.6, 7.73, 9.98], [0.74, 3.43, 10.8], [1.61, 5.76, 0.31], [1.63, 0.88, 4.65]], "Y": [[9.07, 5.5, 2.99], [7.81, 2.42, 4.79], [9.77, 10.42, 3.1], [4.39, 6.14, 8.85], [3.75, 1.9, 4.61], [8.91, 10.83, 6.96], [4.73, 8.36, 0.82], [10.46, 11.02, 10.43], [0.21, 2.66, 8.8], [9.79, 5.39, 6.94], [2.62, 9.78, 3.86], [5.03, 9.71, 6.78]]}}, "density": {"method": "The volume that VASP's r²SCAN+rVV10 gave after the learned potential's quench.", "known_error": "It was 4% from the measured density (root mean square) in 45 oxide glasses and dense films.", "g_per_cm3": 7.94}, "thermal_conductivity": {"method": "Calculated by the harmonic theory of Allen and Feldman, in r²SCAN+rVV10 without spin, by our plane-wave PAW DFT code. That relaxed the cell's atoms again at its volume, to 0.003 eV/Å, and found its force constants by perturbation theory, at 500 eV and Γ. They were interpolated to 4×4×4 wavevectors, with the long-ranged forces of the Born charges. A mode's diffusivity sums its couplings to the others by the heat flux, and we gave that sum's delta function a Gaussian's standard deviation of 1.1 meV, which is four spacings of the lower half of the modes. The modes have Bose–Einstein statistics, and the structure is frozen at every temperature. Anharmonicity, the long free paths of sound waves, any electrons' heat and a film's interfaces are left out.", "known_error": "It usually reads low, and it failed its check on films. For about 55 bulk oxide glasses at room temperature, it gave a median 0.8 of the measured value, and 0.65 to 1.1 for eight in ten. About a quarter of those were measured as diffusivities, which we multiplied by our own heat capacities. For 19 oxide and nitride films the median was 0.8 too, but that range was 0.5 to 1.6, and it predicted the changes between one laboratory's films no better than assuming none. In–Zn and In–Ga–Zn oxides read 0.45 to 0.75, and no oxide of Hf or Zr could be checked. Other temperatures are nearly unchecked, and the cold values can be much lower still, as Si₃N₄'s was at 100 K.", "at_300_k_w_per_m_k": 0.86, "along_x_y_and_z_at_300_k_w_per_m_k": [0.83, 0.854, 0.896], "by_temperature_w_per_m_k": {"100 K": 0.441, "150 K": 0.601, "200 K": 0.719, "250 K": 0.802, "300 K": 0.86, "400 K": 0.931, "500 K": 0.97, "600 K": 0.993}}, "dielectric_response": {"method": "Perturbation theory in r²SCAN+rVV10 by our DFT code, on a shifted 2×2×2 mesh, with the ions' part from the harmonic modes at Γ. One soft mode can dominate that part in a cell.", "known_error": "These weren't themselves checked against measurements. In 356 oxide cells both constants were a median 2% above those of a method in VASP, whose static constant erred by about 25% against measured oxides. That one was 1.6 to 1.8 times too high for five of nine films with much La or Zr, and only 0.4 to 0.6 of the four highest measured constants, those of Nb₂O₅, SrTa₂O₆, LaLuO₃ and a bismuth borate.", "electronic_dielectric_constant": 4.17, "static_dielectric_constant": 20.6, "mean_born_charges_e": {"Hf": 4.88, "O": -2.48, "Y": 3.87}}, "notes_on_the_results": {"remarks": ["1 of the 6 melts showed Bragg peaks at first, and ended amorphous only when cooled again, faster."]}, "run_times": ["r²SCAN+rVV10 relaxation, perturbation theory with a field and Allen–Feldman sums in our DFT code (102 atoms): 1,176 s on 16 vCPUs (AMD EPYC)."]}